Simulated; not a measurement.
{"formula": "Cd3ZnTe4", "space_group": "P-43m", "property": "electronic permittivity and Born charges", "method": {"name": "HSE06 perturbation theory, with the ions held, on the structure from r²SCAN+rVV10", "program": "dft", "known_error": "In our tests of HSE06 on 19 crystals without moments, the electronic permittivity was typically 2% from the measured one, and at worst 35% too low."}, "notes": ["Those differ slightly, which adds to the error of any difference between the runs, and can by itself fail a check.", "The indices and the reflectance, at normal incidence, hold well below the gap and above the vibrations, and the polarisability is by Clausius and Mossotti's relation.", "Tensors have x along a and y in the plane of a and b, and a Born tensor is that of the atom at its site's listed position, with a row for each direction of the field.", "The structure's stability wasn't tested in HSE06.", "The values leave out spin–orbit coupling.", "The remaining notes are on the crystal's structure and ground state.", "The gap in r²SCAN+rVV10 is typically 20 to 30% too narrow, by our tests.", "With spin–orbit coupling a gap in r²SCAN+rVV10 is usually too narrow, so it needn't be nearer the real one than the gap without."], "caution": "Some of these results are doubtful; see the notes after them.", "structure": {"cell": {"a": 6.406}, "sites": [["Cd", "3c", 0, 0.5, 0.5], ["Zn", "1a", 0, 0, 0], ["Te", "4e", 0.2393, 0.2393, 0.2393]], "relaxed_in": "r²SCAN+rVV10", "starting_structure": "an ordered model of a disordered alloy, made by putting other elements into a structure from the Materials Project or the Crystallography Open Database and relaxing it with the learned potential PET-OMat"}, "values": {"electronic_permittivity": 7.15, "refractive_index": 2.67, "principal_refractive_indices": [2.674, 2.674, 2.674], "birefringence": 0.0, "reflectance_below_the_gap": 0.208, "electronic_polarisability_Å3_per_formula_unit": 42.2, "electronic_permittivity_tensor": [[7.15, 0, 0], [0, 7.15, 0], [0, 0, 7.15]], "born_charges_e": [{"site": "Cd", "mean": 2.18, "tensor": [[1.97, 0, 0], [0, 2.29, 0], [0, 0, 2.29]]}, {"site": "Zn", "mean": 2.08}, {"site": "Te", "mean": -2.16, "tensor": [[-2.16, -0.06, -0.06], [-0.06, -2.16, -0.06], [-0.06, -0.06, -2.16]]}]}, "ground_state": {"method": "r²SCAN+rVV10", "program": "dft", "energy_above_hull_meV_per_atom": 8, "magnetic_order": "none"}, "notes_on_the_results": {"notes": ["Where the gap without exact exchange is narrow or closed, as it is here, HSE06's electronic permittivity can be far off."]}, "run_times": {"this_property": ["HSE06 single point (8 atoms, 32 k-points): 18 s on 16 vCPUs (AMD EPYC).", "HSE06 DFPT permittivity and Born charges with their ground state, 2 runs (8 atoms, 2×2×2 k-mesh for the exact exchange in that response): 9.6 min (32 k-points, 144-point k-mesh for the field's response in a reduced basis) and 15 min (128 k-points, 360-point k-mesh for the field's response in a reduced basis) on 32 vCPUs (AMD EPYC).", "r²SCAN DFPT permittivity and Born charges with their ground state (8 atoms, 32 k-points): 47 s on 4 vCPUs (AMD EPYC).", "r²SCAN DFPT permittivity and Born charges with their ground state (8 atoms, 5×5×5 k-mesh, 7×7×7 k-mesh for the density and further k-points of its own for the field's response): 44 s on 16 vCPUs (AMD EPYC).", "Together these used 13 vCPU-hours."]}}